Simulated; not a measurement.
{"step": "Ni(Me-amd)2* → Ni(CH3NC(CH3)NCH2)(Me-amd)* + H*", "covered_by": "Me-amd*, 4 in the cell, or 2.4 a nm²", "abbreviations": {"Me-amd": "N,N'-dimethylacetamidinate, C4H9N2"}, "face": "NiAl(110)", "about": "Part of a network of reactions for the thermal atomic layer deposition of NiAl on itself. The slab was cut from the crystal at rev-vdW-DF2's lattice (a = 2.881 Å), and is 6.2 Å thick, with its lowest 50% of atoms held and Al and Ni outermost. In rev-vdW-DF2 it had the lowest surface energy of 8 endings of 5 low-index faces that aren't polar, each in its smallest cell, at chemical potentials midway between those of the film's equilibria with its two neighbouring solids. In rev-vdW-DF2's tests of this slab with Cl, CO and an adatom, a finer k-mesh than the energies' moved an energy of adsorption by up to 0.02 eV (1.2%), a wider cell (where the site was the same) by 0.01 eV (1.1%), and more held layers by 0.04 eV (2.9%), where the percentages are of those energies' mean size.", "method": "Plane-wave PAW DFT in our DFT code. rev-vdW-DF2 made the structures and vibrations, from starts that learned potentials proposed, and r²SCAN+rVV10, optB88-vdW and RPBE are single points on those structures. optB88-vdW is close kin to rev-vdW-DF2, so their agreement shows little. RPBE has no dispersion, so it binds large fragments too weakly, to the slab and to each other. A star marks what is adsorbed. Energies are electronic, with no zero-point energy unless they say so. PET-MAD ran with D3 dispersion. The slab is Al56Ni56, with its lowest 56 atoms held, in a cell of 1.64 nm² by 25 Å, with a dipole correction. Its k-mesh is 2×2 shifted for structures and 3×3 for energies, which are extrapolated from a Gaussian smearing of 0.2 eV. Each energy had a search for lower electronic states. rev-vdW-DF2's also tested for a magnet, and the other methods have spin only where it found one. In a bond or a structure the slab's atoms are marked (s) and the layer's (l), and z is from the slab's highest atom under the layer alone. Atoms count as bonded within 1.22 times the sum of their covalent radii plus 0.1 Å, and hollows of different stacking aren't told apart. Wavenumbers are with the slab held still, so by the reduced mass the stretch of a bond to one of its atoms is too low, by up to about half where that atom is much the lighter. The layer is held still too, so the stretch of a heavy atom's bond to one of its light atoms can be several times too low. The layer's copies are spectators, and whatever the equation names is added to them. Every structure has that same count, which stay whole on the slab but are arranged anew, and its energy is taken against the layer alone, as its own search arranged it, which needn't be the lowest way. What is added can squeeze the spectators into the rest of a small cell, which can cost more than on a wide face at this coverage. Only a metal atom that is added, bare or in a complex, may bond to spectators, and not if one of its ligands is their like. Any other bond to one counts as another species, and so as another step. Whether such a layer would form, or last at a process's temperature, isn't tested here. Each reactant and product is at its lowest found, in a cell of its own with the whole layer. But Ni(Me-amd)2* was sought by landing the free molecule, so a lower form may lie behind a barrier. A path may pass through such a form, and the values still count from the given one.", "the_layer_alone_in_rev-vdW-DF2": {"copies_by_their_bonds": {"N to 1 Al (×2)": 4}}, "search": "The learned potential PET-MAD began 18 scans and 40 guesses with the bonds half made, tried tops in 112 further arrangements of the spectators, and refined the lowest. A further search put DFT's top on the clean face among the spectators. Another search began from a low pose of Ni(Me-amd)2* that DFT had relaxed. DFT tried only the lowest few paths, and a lower one may exist. Moves between sites, of the spectators too, are taken to be faster than the step.", "known_errors": ["Against 15 barriers of small molecules on Ru, Rh, Ir and NiAl, derived from measurements (three are those of functionals that match molecular beams, one of them RPBE), the mean absolute error was 0.41 eV (46% of the mean size) in rev-vdW-DF2, 0.50 (55%) in r²SCAN+rVV10, 0.35 (39%) in optB88-vdW and 0.16 (18%) in RPBE. On average rev-vdW-DF2 put the 7 from the gas 0.56 eV (77%) too low, the 5 splittings on the surface 0.29 eV (31%) too low and the 3 recombinations 0.28 eV (22%) too high. In rev-vdW-DF2, 29 differences between them of over 0.2 eV (0.87 on average) were 58% off, and 86% had the right sign. So rev-vdW-DF2 missed our pass mark (0.2 eV and 25%, with differences under 50% off and 85% right in sign). RPBE met it. Trends between faces are barely tested. No measured case had a halogen, a precursor or a large ligand, or was on Mo or a silicide.", "In all 26 whole reactions that were checked against tabulated enthalpies (of metal halides, carbonyls and RuO₄), all four methods put the way from the gaseous precursor to the film too far uphill, by a mean 1.6 to 1.9 eV a molecule (47% to 57% of the mean size). Their spread doesn't show this error, and how it's shared among the steps is unknown.", "That check is of clean faces. Among spectators only two values were checked, water's binding among O on Ru and CO's barrier to burning among O on Rh (with 0.44 of a layer, against the measured 0.5), and the mean absolute error was 0.18 eV (20% of the mean size) in rev-vdW-DF2, 0.33 (37%) in r²SCAN+rVV10, 0.18 (21%) in optB88-vdW and 0.27 (30%) in RPBE. These are too few for a pass.", "A lower arrangement may exist. A fragment that is no step's reactant has seldom had such a start.", "Of 161 random states and tops on covered faces, a search twice as long from another seed found one lower by over 0.1 eV for 29 (18%), by 1.12 eV at most, and only a higher one for 25. It found one for 1 of the 2 that had none.", "In 14 random cases with no spin in the narrower cells, VASP's r²SCAN+rVV10 gave the saddles' heights over their two ends within 0.008 eV of this program's on average (1.0% of their mean size), and 0.04 eV at worst."], "outcome": "The top is a saddle that was converged on DFT's forces, with a negative curvature along its mode. DFT relaxations from its two sides gave the structures before and after it. Those could stop at 0.05 eV/Å, so either may be a shelf and no true minimum.", "top_above_the_reactants_eV": {"covered": {"rev-vdW-DF2": 1.2, "r²SCAN+rVV10": 1.08, "optB88-vdW": 1.36, "RPBE": 1.42, "range": "0.34 eV, 27% of their mean size (0.28 eV without RPBE)"}, "clean": {"rev-vdW-DF2": 1.11, "r²SCAN+rVV10": 0.97, "optB88-vdW": 1.26, "RPBE": 1.54}}, "top_above_the_free_molecule_eV": {"covered": {"rev-vdW-DF2": -0.49, "r²SCAN+rVV10": -0.89, "optB88-vdW": -0.51, "RPBE": 4.86, "range": "5.75 eV, 341% of their mean size (0.40 eV without RPBE)", "signs": "differ, but only by RPBE's"}, "clean": {"rev-vdW-DF2": -2.23, "r²SCAN+rVV10": -2.48, "optB88-vdW": -2.25, "RPBE": 0.56}}, "rise_of_the_top_from_the_clean_face_eV": {"rev-vdW-DF2": 1.74, "r²SCAN+rVV10": 1.59, "optB88-vdW": 1.74, "RPBE": 4.3, "range": "2.71 eV, 116% of their mean size (0.15 eV without RPBE)", "signs": "agree"}, "rates": {"about": "By transition-state theory, at kT/h over the highest in free energy of the top and the two sides, with no tunnelling, diffusion or count of equivalent paths. Where two fragments meet, a constant is per site, and is to be multiplied by both coverages. The adsorbate's atoms vibrate harmonically on a rigid slab, with imaginary modes and those under 50 cm⁻¹ raised to that, which understates the entropy of what is loosely bound. They leave out the layer's own vibrations and the entropy of its arrangements. The products apart have no energy here, so no rise to them is counted.", "°C": [200, 300, 400], "forward": {"rev-vdW-DF2_zero_point_change_to_the_top_eV": -0.17, "rev-vdW-DF2_prefactor_over_the_top_at_300_°C_per_s": "2.7e+12", "log10_rate_constant_per_s": {"rev-vdW-DF2": [1.4, 3.3, 4.7], "r²SCAN+rVV10": [2.6, 4.3, 5.6], "optB88-vdW": [-0.3, 2.0, 3.6], "RPBE": [-0.9, 1.4, 3.1], "range": [3.5, 2.9, 2.5], "range_without_RPBE": [2.9, 2.3, 2.0]}}, "from_the_gas": {"about": "Of an ideal gas that is trapped at every collision, and then either leaves or takes this step, on 15 sites a nm². It assumes a free way to where the path begins, which may be a ready hole in the layer, so the real chance may be orders of magnitude lower.", "collisions_per_site_and_s_at_10_Pa": [5300.0, 4800.0, 4500.0], "log10_chance_per_collision_if_the_way_in_is_free": {"rev-vdW-DF2": [-4.7, -5.7, -6.4], "r²SCAN+rVV10": [-0.5, -2.1, -3.3], "optB88-vdW": [-4.4, -5.5, -6.2], "RPBE": [-61.7, -52.8, -46.4], "range": [61.2, 50.7, 43.1], "range_without_RPBE": [4.2, 3.6, 3.1]}}}, "in_rev-vdW-DF2": {"apart": {"Ni(Me-amd)2*": "Ni to 2 Al and 2 Ni; N to 1 Al (×4)"}, "along_the_path": {"before": {"eV_against_the_top_on_the_structures_mesh": -1.18, "parting_C28–H29_Å": 1.1, "bonded": "Ni to 2 Al and 2 Ni; N to 1 Al (×4)"}, "top": {"eV_against_the_top_on_the_structures_mesh": 0.0, "parting_C28–H29_Å": 1.61, "bonded": "Ni to 2 Al and 2 Ni; N to 1 Al (×3); N to 1 Al and 1 Ni; C to 1 Ni; H to 1 Al and 1 Ni"}, "after": {"eV_against_the_top_on_the_structures_mesh": -0.6, "parting_C28–H29_Å": 2.62, "bonded": "Ni to 2 Al and 2 Ni; N to 1 Al (×3); N to 1 Al and 1 Ni; C to 1 Ni; H to 1 Al and 2 Ni"}}, "at_the_top": {"bonds_to_the_slab_Å": {"Ni1–Ni(s)": [2.5, 2.53], "Ni1–Al(s)": [2.55, 2.73], "N6–Al(s)": [2.03], "N12–Al(s)": [2.01], "N21–Al(s)": [2.0], "N27–Al(s)": [1.98], "N27–Ni(s)": [2.16], "C28–Ni(s)": [2.11], "H29–Ni(s)": [1.51], "H29–Al(s)": [1.98]}, "own_bonds_Å": {"Ni1–N6": 1.96, "C2–N6": 1.46, "Ni1–C7": 2.21, "N6–C7": 1.38, "C7–C8": 1.51, "C7–N12": 1.35, "N12–C13": 1.45, "Ni1–N21": 1.95, "C17–N21": 1.46, "Ni1–C22": 2.01, "N21–C22": 1.39, "C22–C23": 1.51, "C22–N27": 1.41, "N27–C28": 1.45}, "bader_charge_e": -2.4, "bader_charges_e": {"Ni1": 0.25, "C2": 0.31, "N6": -1.27, "C7": 0.83, "C8": 0.02, "N12": -1.28, "C13": 0.34, "C17": 0.32, "N21": -1.28, "C22": 0.67, "C23": 0.03, "N27": -1.28, "C28": 0.18}, "work_function_eV": {"the_layer_alone": 2.75, "with_it": 2.41}, "wavenumbers_cm-1": "858i 91 107 112 131 139 144 153 154 166 180 186 196 203 211 220 228 242 258 269 276 295 323 352 363 401 417 432 465 482 514 517 518 531 595 604 766 778 823 930 954 984 990 1021 1029 1080 1087 1091 1097 1106 1122 1130 1138 1149 1172 1224 1311 1315 1343 1346 1350 1394 1399 1404 1413 1414 1419 1422 1427 1427 1436 1437 1441 1449 1457 1837 2852 2864 2881 2882 2887 2892 2945 2945 2949 2953 2980 2981 2984 2988 3009 3038 3054", "to_the_nearest_spectators_Å": ["H16–H(l) 1.89", "H19–H(l) 2.11", "H24–H(l) 2.12"], "structure_Å": "Ni1 0.00 0.00 1.50; C2 2.33 -1.47 2.65; H3 2.52 -2.40 3.22; H4 2.36 -0.61 3.34; H5 3.15 -1.36 1.92; N6 1.08 -1.59 1.89; C7 -0.06 -1.91 2.61; C8 -0.04 -1.80 4.12; H9 0.27 -2.75 4.58; H10 -1.04 -1.56 4.51; H11 0.65 -1.02 4.45; N12 -1.02 -2.62 1.99; C13 -2.23 -2.87 2.75; H14 -3.01 -3.22 2.06; H15 -2.07 -3.64 3.54; H16 -2.61 -1.96 3.24; C17 -1.97 1.79 2.75; H18 -2.01 2.80 3.21; H19 -2.90 1.63 2.19; H20 -1.89 1.03 3.55; N21 -0.87 1.72 1.79; C22 0.44 1.83 2.22; C23 0.80 2.01 3.67; H24 0.84 3.08 3.95; H25 1.79 1.58 3.89; H26 0.07 1.51 4.32; N27 1.32 2.32 1.23; C28 2.74 2.33 1.57; H29 3.46 3.53 0.77; H30 2.96 3.03 2.40; H31 3.10 1.34 1.87; Al(s) -1.23 1.77 -0.17; Al(s) 1.21 -1.53 -0.13; Ni(s) 1.25 0.98 -0.46; Ni(s) -1.23 -0.70 -0.56; Al(s) -1.11 -3.12 0.04; Al(s) 1.06 3.52 -0.32; Ni(s) 3.54 2.56 -0.38; Al(s) 3.54 5.08 -0.45; H(l) -4.14 -0.84 3.28; H(l) -4.72 1.85 3.24; H(l) 0.22 4.72 2.77"}}, "notes": ["Ni(Me-amd)2* is bound differently on the clean face (Ni to 2 Al and 2 Ni; N to 1 Al (×4)), so the two faces' values are of unlike states.", "The two faces' tops are bound in unlike ways, so their difference includes a change of path.", "In RPBE the reactant lies above the free molecule at this structure, so barriers and rates from that state mean little there."], "doubts": ["The barrier to getting through the layer from the gas has no estimate here, and may be what limits this step.", "Some of these results are doubtful; see the notes after them."], "notes_on_the_results": {"doubts": ["In rev-vdW-DF2 2 of 6 starts of Ni(Me-amd)2* didn't stay as they were. The lowest of those became Ni(Me-amd)* + Me-amd*, 0.03 eV below the given state, which may be short-lived."]}, "run_times": ["a search for a fragment's layers with the learned potential PET-MAD (232 atoms): 5,653 s on 16 vCPUs (AMD EPYC).", "anneals by molecular dynamics, and relaxations with a learned potential, and not DFT (172 atoms): 41 s on one shared H100.", "relaxations with a learned potential, and not DFT (172 atoms): 1 s on one shared H100.", "rev-vdW-DF2 relaxation of a slab in our DFT code, 4 runs (172 atoms): 333 to 563 s each on 16 vCPUs (AMD EPYC).", "rev-vdW-DF2 single point on a slab in our DFT code, with a search for lower electronic states, 2 runs (172 atoms): 48 to 621 s each on 16 vCPUs (AMD EPYC).", "a search for a fragment's poses with the learned potential PET-MAD (143 atoms): 3,121 s on 16 vCPUs (AMD EPYC).", "a search for a step's saddles with the learned potential PET-MAD, 4 runs (143 to 203 atoms): 1,010 to 5,472 s each on 16 vCPUs (AMD EPYC, Intel Xeon).", "a search for a fragment's poses among spectators with the learned potential PET-MAD (203 atoms): 3,158 s on 16 vCPUs (Intel Xeon).", "rev-vdW-DF2 search for a saddle and its ends in our DFT code, with the learned potential PET-MAD choosing the steps, 2 runs (203 atoms): 1,155 to 2,056 s each on 16 vCPUs (AMD EPYC, Intel Xeon).", "r²SCAN+rVV10 single point on a slab in our DFT code, with a search for lower electronic states (172 atoms): 440 s on 16 vCPUs (AMD EPYC).", "optB88-vdW single point on a slab in our DFT code, with a search for lower electronic states (172 atoms): 153 s on 16 vCPUs (AMD EPYC).", "RPBE single point on a slab in our DFT code, with a search for lower electronic states (172 atoms): 103 s on 16 vCPUs (AMD EPYC).", "rev-vdW-DF2 single point on a slab in our DFT code, with a search for lower electronic states (203 atoms): 865 s on 32 vCPUs (Intel Xeon).", "r²SCAN+rVV10 single point on a slab in our DFT code, with a search for lower electronic states (203 atoms): 536 s on 32 vCPUs (Intel Xeon).", "optB88-vdW single point on a slab in our DFT code, with a search for lower electronic states (203 atoms): 51 s on 32 vCPUs (AMD EPYC).", "RPBE single point on a slab in our DFT code, with a search for lower electronic states (203 atoms): 78 s on 32 vCPUs (Intel Xeon).", "rev-vdW-DF2 force constants of an adsorbate by finite differences in our DFT code, 6 runs (203 atoms): 865 to 1,933 s each on 16 vCPUs (AMD EPYC, Intel Xeon)."]}